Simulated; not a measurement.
{"formula": "C16H12Cl2CoN8", "space_group": "P-1", "property": "Bader charges", "method": {"name": "r²SCAN+rVV10, with Bader's analysis of the density", "program": "our DFT code", "known_error": "In our tests on over 100 crystals, our DFT code's and VASP's mean charges of an element differed by 0.01 e in the median, and by about 0.3 e at most, in perchlorates, where our DFT code's match a calculation with all the electrons."}, "notes": ["Sites are numbered by element in the order of the structure's list, and are given only where an element's atoms differ by 0.05 e or more.", "A Bader charge is not an oxidation state: in a salt it's usually smaller, and in an alloy it also counts how the atoms share the space.", "Our own script averages the atoms' charges, and gives any maximum of the density on a bond between two like atoms of a non-metal or metalloid to those atoms.", "The remaining notes are on the crystal's structure and ground state.", "Without a U, the gap in r²SCAN+rVV10 of a compound with moments on an open d shell can be several times too narrow.", "r²SCAN+rVV10 can choose the wrong magnetic order, or give one to a crystal that really has none."], "caution": "The crystal's structure or ground state is in some doubt; see the notes after the results.", "values": {"mean_charges_e": {"Co": 1.44, "C": 0.59, "N": -1.42, "H": 0.09, "Cl": -0.29}, "charges_of_unlike_sites_e": {"C1": 0.55, "C2": 1.78, "C3": 1.77, "C4": -0.02, "C5": 0.55, "C6": 0.1, "C7": -0.02, "C8": -0.02, "N1": -1.41, "N2": -1.4, "N3": -1.33, "N4": -1.53}, "mean_basin_volumes_Å3": {"Co": 8.9, "C": 9.4, "N": 16.5, "H": 6.0, "Cl": 29.9}}, "structure": {"cell": {"a": 7.186, "b": 7.44, "c": 8.732, "alpha": 104.83, "beta": 94.56, "gamma": 105.59}, "sites": [["Co", "1a", 0, 0, 0], ["C", "2i", 0.1248, 0.1535, 0.3634], ["C", "2i", 0.2202, 0.6813, 0.9176], ["C", "2i", 0.2361, 0.3801, 0.9247], ["C", "2i", 0.2456, 0.2225, 0.5104], ["C", "2i", 0.3829, 0.132, 0.2291], ["C", "2i", 0.4271, 0.6723, 0.3229], ["C", "2i", 0.4461, 0.2482, 0.5158], ["C", "2i", 0.4854, 0.7992, 0.629], ["N", "2i", 0.1569, 0.8095, 0.913], ["N", "2i", 0.1855, 0.2169, 0.9242], ["N", "2i", 0.1915, 0.1092, 0.2242], ["N", "2i", 0.3132, 0.5561, 0.9205], ["H", "2i", -0.0314, 0.132, 0.3548], ["H", "2i", 0.1837, 0.2539, 0.6196], ["H", "2i", 0.3316, 0.7825, 0.6329], ["H", "2i", 0.4312, 0.0943, 0.1139], ["H", "2i", 0.4227, 0.5216, 0.268], ["H", "2i", 0.4844, 0.757, 0.2427], ["Cl", "2i", 0.1786, 0.6721, 0.3265]], "relaxed_in": "r²SCAN+rVV10", "starting_structure": "a measured one from the Crystallography Open Database"}, "ground_state": {"method": "r²SCAN+rVV10", "program": "our DFT code", "energy_above_hull_meV_per_atom": 307, "magnetic_order": "ferromagnetic", "kind_of_order_is_decided_in_this_method": false}, "notes_on_the_results": {"notes": ["The remaining notes are on the crystal's structure and ground state.", "Its volume ends 6% smaller than in the measured structure from which it began. The calculation leaves out thermal and zero-point expansion.", "The magnetic order is undecided, since the lowest states are too close to rank with confidence. The spins lie 7.2 Å or more apart and hardly couple, so they would be paramagnetic at all but the lowest temperatures."]}, "run_times": {"this_property": ["Our DFT code, r²SCAN+rVV10 single point with Bader charges (39 atoms, 120 k-points, spin-polarised): 8.1 min on 16 vCPUs (AMD EPYC)."]}}